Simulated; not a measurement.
{"material": "amorphous As₄₅In₁₅Se₄₀", "family": "infrared chalcogenide glasses", "design": {"base": "As", "second": "Se", "second_percent": 40, "third": "In", "third_percent": 15, "fourth": null, "fourth_percent": 0}, "nominal_atomic_percent": {"As": 45.0, "In": 15.0, "Se": 40.0}, "method": "One cell of this glass, which learned potentials quenched from the melt and DFT then relaxed. One cell's values scatter about the glass's. The melts were cooled under a load, which was chosen to bring six trial glasses near their measured densities. So fast a quench leaves more disorder than a real glass has, and the composition may really crystallise or unmix. VASP then calculated the cells in r²SCAN+rVV10 at one k-point, without spin. A cell counts as relaxed if no force is over 0.15 eV/Å. A learned potential proposes how the ions follow a strain or a field, and directions in which it slides are pinned. That can leave one cell's modulus a fifth too high. The moduli are Voigt's averages, an upper bound. Neighbours are counted within 0.4 Å of the sum of their covalent radii but not across four-membered rings, and their means are over the atoms. The mean bond length averages each kind of bond's median. The formation energy is from the elements' crystals and molecules, whose runs had their own cutoff and k-meshes, with no correction. The electrons' responses are plain r²SCAN's. The spectrum is of independent electrons on a finer mesh, with the empty bands raised by HSE06's shift. Tauc's line is fitted where α is 100,000 to 400,000 per cm. The index is at 1550 nm, from that spectrum alone. The index leaves out the defects' absorption, below the Tauc gap or under 0.25 eV in r²SCAN. A nearly gapless cell's index can be a fifth from the others'.", "check_against_measurements": {"summary": "Against measurements on chalcogenide films and glasses, this method's mean error, and its root-mean-square error in a change, were: density 3% low and 4% (32 cases, and 1 with no value); Young's modulus 14% low and 20% (32 cases); index 7% high and 11% (18 cases); dielectric constant κ 4% high and 24% (8 cases, and 2 with no value); Tauc gap 22% low and 29% (27 cases). Over amorphous materials of all sorts, they were 1% high and 2% for 50 bond lengths, and 1% high and 13% for 53 coordination numbers. Between like materials the Tauc gap did no better than predicting no change. There were too few cases to judge dielectric constant κ. No formation energy or thermal conductivity was compared.", "properties": {"density": {"bar": "met", "least_change_taken_as_resolved": "10%"}, "Young's modulus": {"bar": "missed, with an error in a change of 20%, against a bar of 13% and 44% for predicting no change", "least_change_taken_as_resolved": "22%"}, "refractive index": {"bar": "missed, with an error in a change of 11%, against a bar of 3.5% and 22% for predicting no change", "least_change_taken_as_resolved": "13%"}, "mean bond length": {"bar": "missed, with an error in a change of 2.7% among films, against a bar of 2% and 22% for predicting no change", "least_change_taken_as_resolved": "4%"}, "mean coordination number": {"bar": "missed, with an error in a change of 13% (15% among films), against a bar of 10% and 69% for predicting no change", "least_change_taken_as_resolved": "17%"}}, "failed": {"Tauc gap, between like materials": "an error in a change of 29%, against a bar of 9% and 24% for predicting no change"}}, "atoms_in_the_cell": {"As": 45, "In": 15, "Se": 40}, "density_g_per_cm3": 4.954, "youngs_modulus_gpa": 22.246, "mean_coordination": 3.04, "mean_bond_length_angstrom": 2.557, "formation_energy_ev_per_atom": -0.174, "static_dielectric_constant": 17.543, "refractive_index": 3.205, "tauc_gap_ev": 1.118, "bulk_modulus_gpa": 21.012, "shear_modulus_gpa": 8.404, "electronic_dielectric_constant": 9.409, "hse06_gap_between_levels_at_gamma_ev": 1.172, "failures": [], "structure_from_the_learned_potential": {"cubic_cell_side_angstrom": 14.046, "positions_angstrom": {"As": [[10.852, 6.06, 13.223], [2.163, 6.693, 4.128], [13.157, 2.634, 1.641], [3.548, 0.962, 10.457], [8.466, 6.915, 7.187], [1.299, 1.825, 4.313], [11.6, 11.811, 12.418], [8.042, 7.758, 4.883], [13.266, 5.493, 13.182], [5.63, 10.522, 12.298], [11.042, 6.737, 10.831], [11.066, 1.399, 2.088], [9.508, 3.095, 11.164], [11.673, 3.808, 10.102], [13.95, 8.867, 11.66], [11.407, 6.073, 3.818], [0.842, 5.396, 2.502], [10.255, 0.165, 13.112], [8.321, 8.709, 11.328], [10.948, 8.447, 0.0], [9.404, 10.212, 6.776], [10.11, 2.813, 3.845], [4.56, 6.942, 13.104], [0.275, 0.579, 2.446], [3.717, 8.789, 2.623], [0.77, 9.428, 6.324], [12.365, 1.611, 9.133], [0.37, 2.122, 7.773], [11.556, 9.245, 11.764], [13.379, 1.23, 5.724], [11.164, 5.018, 6.069], [12.553, 3.25, 12.375], [7.395, 10.905, 10.567], [10.264, 8.258, 3.917], [13.515, 6.499, 10.916], [7.834, 5.404, 4.172], [11.386, 8.97, 5.967], [8.428, 12.586, 13.658], [13.996, 10.195, 9.523], [9.635, 4.921, 2.599], [8.715, 4.576, 6.32], [6.571, 7.456, 10.125], [13.705, 3.674, 3.842], [4.634, 8.556, 11.199], [10.925, 7.076, 7.454]], "In": [[0.608, 13.553, 12.873], [6.684, 12.239, 2.956], [3.457, 11.563, 5.003], [0.607, 9.969, 0.113], [2.588, 5.171, 6.338], [4.815, 1.109, 5.329], [3.151, 8.737, 8.841], [3.242, 12.448, 1.39], [11.184, 13.011, 7.073], [5.696, 12.54, 7.55], [4.331, 4.696, 10.278], [5.276, 4.833, 2.929], [7.217, 1.78, 1.308], [6.61, 1.711, 8.933], [2.429, 3.474, 13.354]], "Se": [[8.052, 3.759, 9.383], [6.385, 5.624, 11.729], [2.619, 5.82, 12.004], [4.241, 6.328, 8.134], [2.498, 8.104, 0.666], [5.581, 13.693, 10.226], [2.148, 11.094, 9.462], [6.181, 10.191, 8.599], [6.503, 13.957, 13.706], [9.632, 12.024, 5.232], [12.901, 8.423, 1.339], [3.171, 9.172, 6.134], [9.706, 2.312, 0.287], [13.156, 12.641, 10.81], [4.501, 2.306, 12.22], [12.907, 12.165, 0.406], [5.618, 7.394, 2.475], [0.542, 7.955, 8.262], [2.415, 11.604, 13.014], [6.045, 3.951, 0.647], [9.03, 12.248, 1.923], [0.163, 7.892, 4.607], [7.191, 9.069, 13.432], [0.31, 4.486, 7.39], [1.61, 11.67, 3.253], [3.31, 13.518, 6.789], [4.003, 2.603, 8.675], [10.563, 1.446, 7.584], [2.035, 0.745, 0.778], [7.114, 0.536, 6.689], [10.431, 11.139, 8.755], [7.962, 1.796, 3.782], [5.149, 10.636, 1.453], [4.694, 3.753, 5.336], [2.727, 4.071, 1.845], [0.627, 2.256, 11.756], [6.023, 11.084, 5.17], [9.497, 0.679, 10.878], [13.709, 13.033, 6.514], [5.01, 0.253, 2.868]]}}, "structure_relaxed_by_dft": {"cubic_cell_side_angstrom": 14.037, "positions_angstrom": {"As": [[10.802, 6.006, 13.213], [2.196, 6.757, 4.13], [13.15, 2.723, 1.813], [3.557, 0.872, 10.533], [8.416, 7.022, 7.235], [1.344, 1.908, 4.432], [11.792, 11.759, 12.52], [8.029, 7.839, 4.902], [13.262, 5.592, 13.181], [5.562, 10.44, 12.34], [10.968, 6.706, 10.8], [11.037, 1.491, 2.14], [9.47, 2.782, 11.277], [11.602, 3.697, 10.225], [13.713, 8.956, 11.588], [11.36, 6.034, 3.897], [0.851, 5.421, 2.544], [10.456, 13.866, 13.027], [8.246, 8.632, 11.358], [10.819, 8.429, 13.949], [9.378, 10.25, 6.645], [9.985, 2.865, 3.893], [4.485, 6.806, 13.148], [0.297, 0.668, 2.559], [3.636, 8.756, 2.562], [0.762, 9.456, 6.26], [12.34, 1.555, 9.212], [0.389, 2.102, 7.844], [11.254, 9.144, 11.56], [13.361, 1.268, 5.777], [11.084, 5.026, 6.156], [12.662, 3.27, 12.45], [7.329, 10.82, 10.573], [10.27, 8.221, 3.904], [13.478, 6.558, 10.89], [7.831, 5.482, 4.199], [11.402, 8.997, 5.931], [8.539, 12.365, 13.651], [13.98, 10.272, 9.459], [9.596, 4.944, 2.594], [8.605, 4.636, 6.375], [6.473, 7.376, 10.174], [13.743, 3.767, 4.004], [4.522, 8.465, 11.271], [10.889, 7.145, 7.473]], "In": [[0.639, 13.714, 12.81], [6.753, 12.249, 2.918], [3.44, 11.585, 4.896], [0.587, 10.082, 14.009], [2.569, 5.15, 6.3], [4.788, 1.096, 5.265], [3.209, 8.796, 8.775], [3.265, 12.481, 1.349], [11.169, 13.041, 7.08], [5.639, 12.495, 7.502], [4.223, 4.785, 10.144], [5.361, 4.82, 2.982], [7.481, 1.883, 1.041], [6.612, 1.701, 8.879], [2.578, 3.336, 13.462]], "Se": [[8.169, 3.647, 9.419], [6.284, 5.481, 11.715], [2.558, 5.681, 12.026], [4.28, 6.382, 8.03], [2.435, 8.131, 0.549], [5.591, 13.63, 10.152], [2.169, 11.125, 9.431], [6.157, 10.107, 8.562], [6.712, 13.874, 13.651], [9.637, 12.105, 5.168], [12.788, 8.575, 1.205], [3.156, 9.184, 6.046], [9.925, 2.54, 0.276], [13.157, 12.697, 10.781], [4.574, 2.038, 12.361], [13.065, 12.371, 0.505], [5.567, 7.398, 2.433], [0.563, 8.025, 8.242], [2.47, 11.77, 12.908], [5.958, 3.935, 0.617], [9.127, 12.1, 1.941], [0.13, 7.892, 4.572], [7.17, 9.037, 13.479], [0.407, 4.504, 7.6], [1.575, 11.637, 3.153], [3.262, 13.5, 6.732], [3.991, 2.555, 8.754], [10.545, 1.473, 7.634], [2.013, 0.827, 0.861], [7.092, 0.498, 6.627], [10.293, 11.139, 8.685], [7.863, 1.809, 3.618], [5.142, 10.612, 1.462], [4.723, 3.734, 5.403], [2.761, 4.113, 1.941], [0.762, 2.302, 11.711], [5.997, 11.068, 5.122], [9.586, 0.386, 10.828], [13.722, 13.054, 6.56], [5.035, 0.236, 2.788]]}}, "run_times": ["melt and quench on a learned NEP in LAMMPS, and an anneal on PET-MAD-S 1.6, 6 runs (100 atoms): 1,106 to 1,192 s each on 4 vCPUs (AMD EPYC).", "r²SCAN+rVV10 relaxation in VASP, 6 runs (100 atoms): 365 to 1,096 s each on 16 vCPUs (AMD EPYC).", "r²SCAN response to a field in VASP, 4 runs (100 atoms): 1,203 to 2,266 s each on 16 vCPUs (AMD EPYC, Intel Xeon).", "r²SCAN+rVV10 force constants in VASP, 4 runs (100 atoms): 610 to 704 s each on 16 vCPUs (AMD EPYC).", "r²SCAN+rVV10 elastic constants in VASP, 6 runs (100 atoms): 802 to 1,045 s each on 16 vCPUs (AMD EPYC, Intel Xeon).", "HSE06 levels in VASP, 4 runs (100 atoms): 132 to 209 s each on 16 vCPUs (AMD EPYC, Intel Xeon).", "r²SCAN optical spectrum in VASP, 4 runs (100 atoms): 461 to 568 s each on 16 vCPUs (AMD EPYC, Intel Xeon)."]}